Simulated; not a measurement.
{"fragment": "Ti(HCl)(NH)Cl", "formula": "TiH2NCl2", "face": "TiN(100)", "about": "Part of a network of reactions for the thermal atomic layer deposition of TiN on itself. The slab was cut from the crystal at rev-vdW-DF2's lattice (a = 4.230 Å), and is 6.4 Å thick, with its lowest 50% of atoms held and N and Ti outermost. In rev-vdW-DF2 it had the lowest surface energy of 6 endings with the film's own formula, of 6 low-index faces that aren't polar, each in its smallest cell. In rev-vdW-DF2's tests of this slab with Cl, CO and an adatom, a finer k-mesh than the energies' moved an energy of adsorption by up to 0.03 eV (1.4%), a wider cell (where the site was the same) by 0.010 eV (0.5%), and more held layers by 0.12 eV (6.2%), where the percentages are of those energies' mean size. Its low work function can bring the program's warning of density in the vacuum, but 7.5 Å more vacuum moved the energies of NH₃, NH₂ and Br by under 0.001 eV (0.1% of their binding). Vibrations are taken on a rigid slab, so by the reduced mass the stretch of a bond to one of its N, other than H's, can be a quarter or more too low.", "method": "Plane-wave PAW DFT. rev-vdW-DF2 made the structures and vibrations, from starts that learned potentials proposed, and r²SCAN+rVV10, optB88-vdW and RPBE are single points on those structures. optB88-vdW is close kin to rev-vdW-DF2, so their agreement shows little, and RPBE has no dispersion, so it binds large fragments too weakly. A star marks what is adsorbed. Each fragment is alone in its cell on a clean face, where a film that grows is crowded and rough. Energies are electronic, with no zero-point energy unless they say so. The slab is Ti48N48, with its lowest 48 atoms held, in a cell of 1.07 nm² by 25 Å, with a dipole correction. Its k-mesh is 2×2 shifted for structures and 3×3 for energies, which are extrapolated from a Gaussian smearing of 0.2 eV. Each energy had a search for lower electronic states. rev-vdW-DF2's also tested for a magnet, and the other methods have spin only where it found one. Free molecules and solids were relaxed in rev-vdW-DF2 too, in cells and meshes of their own, and each method has one cutoff for them and the slab. Atoms count as bonded within 1.22 times the sum of their covalent radii plus 0.1 Å, and hollows of different stacking aren't told apart. Wavenumbers are with the slab held still, so by the reduced mass the stretch of a bond to one of its atoms is too low, by up to about half where that atom is much the lighter.", "search": "The learned potential PET-MAD relaxed 112 starts, which were made by docking it at random sites. It then tried 64 changes to the lowest. Another learned potential relaxed 144 more starts. DFT relaxed 3 of the proposed structures.", "known_errors": ["Against 9 binding energies of H, O and small molecules on Ru, Rh and Ir, derived from measurements, the mean absolute error was 0.33 eV (29% of the mean size) in rev-vdW-DF2, 0.49 (43%) in r²SCAN+rVV10, 0.33 (29%) in optB88-vdW and 0.29 (25%) in RPBE. In rev-vdW-DF2, all of them were too strong. RPBE's error is mostly that of NH₃ and two alkanes, which it binds too weakly or not at all. In rev-vdW-DF2, 7 differences between them of over 0.2 eV (0.61 on average) were 25% off, and 100% had the right sign. So rev-vdW-DF2 missed our pass mark (0.2 eV and 25%, with differences under 50% off and 85% right in sign). Trends between faces are barely tested. No measured case had a halogen, a precursor or a large ligand, or was on Mo or a compound.", "In all 26 whole reactions that were checked against tabulated enthalpies (of metal halides, carbonyls and RuO₄), all four methods put the way from the gaseous precursor to the film too far uphill, by a mean 1.6 to 1.9 eV a molecule (47% to 57% of the mean size). Their spread doesn't show this error, and how it's shared among the steps is unknown.", "A random 75 early fragments were searched again, about three times as hard and from another seed. In rev-vdW-DF2 that found a state over 0.1 eV lower (3% of a mean formation energy) in 6 of them, by at most 0.8 eV. The larger ones among them had had about 50 to 65 starts on PET-MAD, where later ones have 112."], "first_starts_that_became_something_else_on_PET-MAD": {"Ti(NH)Cl2* + H*": 74, "Ti(NH2)Cl2*": 13, "TiH(NH)Cl2*": 2, "Ti(NH2)Cl* + Cl*": 1, "others": 1}, "formation_energy_eV": {"reaction": "Ti(solid) + 2 HCl(g) + NH3(g) → Ti(HCl)(NH)Cl* + 1.5 H2(g)", "rev-vdW-DF2": -2.77, "r²SCAN+rVV10": -3.18, "optB88-vdW": -3.07, "RPBE": -1.59, "range": "1.59 eV, 60% of their mean size (0.41 eV without RPBE)", "signs": "agree"}, "in_rev-vdW-DF2": {"bonded": "Ti to 1 N and 4 Ti; Cl to 1 Ti; N to 1 Ti", "bonds_to_the_slab_Å": {"Ti1–N(s)": [1.94], "Ti1–Ti(s)": [2.83, 2.9, 3.09, 3.18], "Cl4–Ti(s)": [2.71], "N5–Ti(s)": [2.08]}, "own_bonds_Å": {"Ti1–Cl2": 2.69, "Cl2–H3": 1.34, "Ti1–Cl4": 2.46, "Ti1–N5": 1.82, "N5–H6": 1.02}, "bader_charge_e": -0.25, "bader_charges_e": {"Ti1": 1.48, "Cl2": -0.39, "H3": 0.34, "Cl4": -0.71, "N5": -1.32, "H6": 0.35}, "work_function_eV": {"clean": 3.17, "with_it": 3.46}, "d_band_centre_of_the_bonded_atoms_when_clean_eV": 0.79, "moment_of_the_cell_μB": 0.81, "largest_move_of_a_slab_atom_Å": 0.22, "wavenumbers_cm-1": "19 48 78 91 130 140 158 163 258 302 399 423 441 459 558 737 2262 3433", "structure_Å": "Ti1 0.00 0.00 1.97; Cl2 0.82 -1.88 3.71; H3 1.84 -1.02 3.55; Cl4 2.22 0.82 2.63; N5 -1.81 -0.14 2.12; H6 -2.62 -0.10 2.73; Ti(s) 0.50 -1.95 -0.11; Ti(s) -0.36 2.38 -0.12; Ti(s) 2.23 0.66 -0.07; Ti(s) -2.08 -0.21 0.06; N(s) 0.07 0.21 0.04"}, "run_times": ["a search for a fragment's poses with the learned potential PET-MAD (102 atoms): 437 s on 16 vCPUs (Intel Xeon).", "relaxations with a learned potential, and not DFT (102 atoms): 15 s on one shared H100.", "rev-vdW-DF2 relaxation of a slab, 4 runs (96 to 102 atoms): 72 to 988 s each on 16 vCPUs (AMD EPYC, Intel Xeon).", "rev-vdW-DF2 single point on a slab, with a search for lower electronic states, 2 runs (96 atoms): 53 to 339 s each on 16 vCPUs (AMD EPYC, Intel Xeon).", "r²SCAN+rVV10 single point on a slab, with a search for lower electronic states (96 atoms): 141 s on 16 vCPUs (AMD EPYC).", "optB88-vdW single point on a slab, with a search for lower electronic states (96 atoms): 53 s on 16 vCPUs (AMD EPYC).", "RPBE single point on a slab, with a search for lower electronic states (96 atoms): 125 s on 16 vCPUs (Intel Xeon).", "rev-vdW-DF2 single point on a slab, with a search for lower electronic states (102 atoms): 313 s on 32 vCPUs (Intel Xeon).", "rev-vdW-DF2 force constants of an adsorbate by finite differences in the DFT code (102 atoms): 1,782 s on 16 vCPUs (Intel Xeon).", "r²SCAN+rVV10 single point on a slab, with a search for lower electronic states (102 atoms): 911 s on 32 vCPUs (Intel Xeon).", "optB88-vdW single point on a slab, with a search for lower electronic states (102 atoms): 580 s on 32 vCPUs (Intel Xeon).", "RPBE single point on a slab, with a search for lower electronic states (102 atoms): 225 s on 32 vCPUs (Intel Xeon)."]}